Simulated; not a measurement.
{"formula": "BaYb2Mo4O16", "space_group": "C2/c", "property": "band gap", "method": {"name": "HSE06, without phonons or spin–orbit coupling", "program": "dft", "known_error": "We have no test on such magnets, and in our tests on 44 magnetic insulators of 3d metals HSE06 missed the measured gap by 0.7 eV on average."}, "notes": ["Spin–orbit coupling, which is left out, splits a partly filled f shell, and may change this gap markedly.", "The remaining notes are on the crystal's structure and ground state.", "r²SCAN binds trivalent Yb too weakly, by about 0.6 eV for each Yb atom beyond its usual error, and divalent YbCl₂ by 0.4, in our tests against measurement. It also puts Yb's filled 4f levels too high, which narrows the gap of a compound of divalent Yb or closes it.", "r²SCAN can choose the wrong magnetic order, or give one to a crystal that really has none."], "caution": "The crystal's structure or ground state is in some doubt; see the notes after the results.", "values": {"band_gap_eV": 4.17, "gap_type": "direct", "valence_top_at": "Γ", "conduction_bottom_at": "Γ", "least_direct_gap_eV": 4.17, "band_gap_with_spin_orbit_eV": null}, "structure": {"cell": {"a": 5.176, "b": 12.404, "c": 19.486, "beta": 92.09}, "sites": [["Ba", "4e", 0, 0.0328, 0.25], ["Yb", "8f", 0.0028, 0.1482, 0.4689], ["Mo", "8f", 0.0016, 0.2567, 0.8548], ["Mo", "8f", 0.0142, 0.4415, 0.0897], ["O", "8f", 0.1237, 0.418, 0.3331], ["O", "8f", 0.1341, 0.1346, 0.8296], ["O", "8f", 0.165, 0.3292, 0.0432], ["O", "8f", 0.1774, 0.2368, 0.5657], ["O", "8f", 0.2058, 0.302, 0.7099], ["O", "8f", 0.2289, 0.4485, 0.6013], ["O", "8f", 0.2353, 0.1505, 0.1305], ["O", "8f", 0.2422, 0.0167, 0.5337]], "relaxed_in": "r²SCAN", "starting_structure": "a calculated one from the Materials Project"}, "ground_state": {"method": "r²SCAN", "program": "dft", "energy_above_hull_meV_per_atom": 0, "band_gap_eV": 0.78, "band_gap_with_spin_orbit_eV": 0.77, "magnetic_order": "ferromagnetic", "kind_of_order_is_decided_in_this_method": false}, "notes_on_the_results": {"notes": ["Both edges belong to the minority spin.", "HSE06 with spin–orbit coupling isn't set up here for magnets. The change that the coupling makes in r²SCAN would leave a gap of 4.16 eV, but what it does to this partly filled shell there needn't hold in HSE06.", "The remaining notes are on the crystal's structure and ground state.", "The magnetic order is undecided, since the lowest states are too close to rank with confidence."]}, "run_times": {"this_property": ["HSE06 single point with band energies (46 atoms, 15 k-points, bands at 7 k-points, spin-polarised): 26 min on 32 vCPUs (AMD EPYC)."]}}